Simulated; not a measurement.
{"formula": "SrNi2Ga3", "space_group": "Cmcm", "property": "orbital make-up of the electronic states", "method": {"name": "r²SCAN, with Löwdin's projections of the states", "program": "our DFT code", "known_error": "In our tests on 61 crystals, our DFT code and VASP agreed within 0.05 eV on a centre and 1 point on a share nine times in ten, but another choice of orbitals often changes a share by 10 to 60% of itself, and typically moves a centre by 0.1 eV, or by 0.3 for an early metal's d and 0.7 for a metal's p."}, "notes": ["Our DFT code projects the states on free atoms' orbitals, made orthogonal by Löwdin's method, and our own script averages over energy, so counts and shares are approximate.", "A shell's centre is the mean energy of the middle 80% of its filled states, over all its element's atoms, and its marks are the means around their 10% and 90% points. Its count includes its share of the bonds, so a formally empty shell has one too.", "Energies are from the Fermi level, and states are counted down to −12 eV, or −17 for Ga 4s and Ga 4p. A shell may have gaps between its marks, so its centre is a mean and needn't be a level. Weight in a distant band can pull a mark far out, and the centre too.", "Densities of states are of both spins, and are converged to about 5%, except beside narrow peaks and in dips. Those at the Fermi level are averaged over about 0.1 eV, so beside a steep edge they take in its tail.", "The rest of the states lies in shells that aren't named, such as most elements' outer s, or in no orbital, as between the atoms. Most metals' empty p shells aren't projected on, so their neighbours' counts and shares take in part of that weight.", "The empty d shell of Sr is projected on for the shares, and not for the counts.", "The d shell of Sr is wide enough to take in part of the neighbours' states, so its weight at the Fermi level can be too high."], "structure": {"cell": {"a": 10.207, "b": 7.769, "c": 5.123}, "sites": [["Sr", "4c", 0, 0.1577, 0.25], ["Ni", "8e", 0.2997, 0, 0], ["Ga", "4c", 0, 0.5667, 0.25], ["Ga", "8g", 0.1967, 0.778, 0.25]], "relaxed_in": "r²SCAN", "starting_structure": "a calculated one from the Open Quantum Materials Database"}, "values": {"filled_shells": {"Ni 3d": {"electrons_per_atom": 8.9, "centre_eV": -2.02, "lower_mark_eV": -3.4, "upper_mark_eV": -0.9}, "Ga 4s": {"electrons_per_atom": 1.2, "centre_eV": -6.86, "lower_mark_eV": -9.6, "upper_mark_eV": -2.8}, "Ga 4p": {"electrons_per_atom": 2.5, "centre_eV": -3.24, "lower_mark_eV": -7.5, "upper_mark_eV": -0.6}}, "states_at_the_fermi_level_per_eV_per_atom": 0.49, "mean_states_per_eV_per_atom_in_ranges_from_the_fermi_level": {"−1.5 to 0 eV": 0.79, "−0.3 to 0 eV": 0.54, "0 to 0.3 eV": 0.43, "0 to 1.5 eV": 0.32}, "shares_at_the_fermi_level_percent": {"Ni 3d": 40, "Ga 4p": 37, "Sr 4d": 16, "Ga 4s": 3, "the rest": 5}, "states_at_the_fermi_level_per_eV_per_atom_of_its_element": {"Sr 4d": 0.46, "Ni 3d": 0.59, "Ga 4s": 0.029, "Ga 4p": 0.36}}, "ground_state": {"method": "r²SCAN", "program": "our DFT code", "energy_above_hull_meV_per_atom": 0, "magnetic_order": "none"}, "notes_on_the_results": {"notes": ["Within 1.5 eV of the Fermi level the density of states, per eV and atom and averaged over about 0.1 eV, is highest (1.50) at −1.35 eV. It stays above half of that from −2.43 to −0.98 eV, which reaches beyond those 1.5 eV. Within 1.5 eV of the Fermi level it is lowest (0.22) at +1.05 eV."]}, "run_times": {"this_property": ["Our DFT code, r²SCAN single point with density of states, 2 runs (12 atoms, 252 k-points, 1,573-point k-mesh for the density of states): 32 to 35 s each on 16 vCPUs (AMD EPYC).", "Of these, the runs added for the analysis of the shells (methods run: r²SCAN) used 9.3 vCPU-minutes.", "Of these, the runs added for the analysis of the Fermi level (methods run: r²SCAN) used 8.5 vCPU-minutes.", "A calculation may also rest on runs that weren't added for it."]}}